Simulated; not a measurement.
{"formula": "Ca11AlSb9", "space_group": "Iba2", "property": "electric field gradients and quadrupole couplings", "method": {"name": "r²SCAN+rVV10", "program": "dft", "known_error": "In our tests on 74 crystals, 83 quadrupole couplings of various elements lay typically 10% from the measured ones, and within 25% four times in five, though small ones can be far off."}, "notes": ["The gradients are for atoms at rest. Vzz is the tensor's principal value of largest size. A coupling is the size of eQVzz/h, for the isotope's tabulated quadrupole moment Q (Stone, IAEA, INDC(NDS)-0833, 2021). A site's number counts its element's sites in the structure's order.", "Spin–orbit coupling is left out, which can move the gradients at and beside Sb. In our tests it moved some heavy elements' by next to nothing, and Bi's in Bi₂Se₃ by over half.", "The remaining notes are on the crystal's structure and ground state.", "The gap in r²SCAN+rVV10 is typically 20 to 30% too narrow, by our tests.", "With spin–orbit coupling a gap in r²SCAN+rVV10 is usually too narrow, so it needn't be nearer the real one than the gap without."], "caution": "Some of these results are doubtful; see the notes after them.", "values": {"sites": {"Ca1": {"Vzz_1e21_V_per_m2": -4.39, "asymmetry": 0.01, "isotope": "43Ca", "quadrupole_coupling_size_MHz": 4.33, "highest_NQR_line_MHz": 0.928}, "Ca2": {"Vzz_1e21_V_per_m2": 2.2, "asymmetry": 0.63, "isotope": "43Ca", "quadrupole_coupling_size_MHz": 2.17, "highest_NQR_line_MHz": 0.447}, "Ca3": {"Vzz_1e21_V_per_m2": -2.84, "asymmetry": 0.26, "isotope": "43Ca", "quadrupole_coupling_size_MHz": 2.8, "highest_NQR_line_MHz": 0.596}, "Ca4": {"Vzz_1e21_V_per_m2": -3.21, "asymmetry": 0.01, "isotope": "43Ca", "quadrupole_coupling_size_MHz": 3.17, "highest_NQR_line_MHz": 0.679}, "Ca5": {"Vzz_1e21_V_per_m2": -3.18, "asymmetry": 0.58, "isotope": "43Ca", "quadrupole_coupling_size_MHz": 3.14, "highest_NQR_line_MHz": 0.649}, "Ca6": {"Vzz_1e21_V_per_m2": -2.73, "asymmetry": 0.68, "isotope": "43Ca", "quadrupole_coupling_size_MHz": 2.7, "highest_NQR_line_MHz": 0.55}, "Al": {"Vzz_1e21_V_per_m2": -1.08, "asymmetry": 0.97, "isotope": "27Al", "quadrupole_coupling_size_MHz": 3.84, "highest_NQR_line_MHz": 1.02}, "Sb1": {"Vzz_1e21_V_per_m2": 10.4, "asymmetry": 0.0, "Vzz_axis": "at 79° to its shortest bond (to Ca)", "isotope": "121Sb", "quadrupole_coupling_size_MHz": 136, "highest_NQR_line_MHz": 40.8}, "Sb2": {"Vzz_1e21_V_per_m2": 33.2, "asymmetry": 0.59, "Vzz_axis": "towards a neighbouring Sb", "isotope": "121Sb", "quadrupole_coupling_size_MHz": 436, "highest_NQR_line_MHz": 124}, "Sb3": {"Vzz_1e21_V_per_m2": 10.2, "asymmetry": 0.63, "Vzz_axis": "at 12° to its shortest bond (to Al)", "isotope": "121Sb", "quadrupole_coupling_size_MHz": 134, "highest_NQR_line_MHz": 37.8}, "Sb4": {"Vzz_1e21_V_per_m2": 19.5, "asymmetry": 0.4, "Vzz_axis": "towards a neighbouring Al", "isotope": "121Sb", "quadrupole_coupling_size_MHz": 256, "highest_NQR_line_MHz": 74.5}, "Sb5": {"Vzz_1e21_V_per_m2": 8.98, "asymmetry": 0.74, "Vzz_axis": "at 83° to its shortest bond (to Ca)", "isotope": "121Sb", "quadrupole_coupling_size_MHz": 118, "highest_NQR_line_MHz": 32.6}}}, "structure": {"cell": {"a": 11.769, "b": 12.456, "c": 16.72}, "sites": [["Ca", "4a", 0, 0, 0], ["Ca", "8c", 0.0728, 0.2761, 0.0188], ["Ca", "8c", 0.0925, 0.2741, 0.3383], ["Ca", "8c", 0.1611, 0.1754, 0.6786], ["Ca", "8c", 0.1833, 0.4423, 0.8067], ["Ca", "8c", 0.1829, 0.4475, 0.5507], ["Al", "4a", 0, 0, 0.2812], ["Sb", "4b", 0, 0.5, 0.4273], ["Sb", "8c", 0.0355, 0.3905, 0.181], ["Sb", "8c", 0.1306, 0.1144, 0.1761], ["Sb", "8c", 0.1425, 0.1353, 0.8651], ["Sb", "8c", 0.1764, 0.1777, 0.4972]], "relaxed_in": "r²SCAN+rVV10", "starting_structure": "a calculated one from the Materials Project"}, "ground_state": {"method": "r²SCAN+rVV10", "program": "dft", "energy_above_hull_meV_per_atom": 2, "magnetic_order": "none"}, "notes_on_the_results": {"notes": ["By Löwdin's projections, Sb1's p orbital along the axis of Vzz holds 1.39 electrons, and the two across it 1.44 each on average; Sb2's p orbital along the axis of Vzz holds 1.01 electrons, and the two across it 1.46 each on average; Sb4's p orbital along the axis of Vzz holds 1.15 electrons, and the two across it 1.44 each on average. These counts move charge from anions to cations, so they compare only between sites with like neighbours, and to about 0.03 electron. In our tests such counts followed large changes of a gradient, but not always those of about 10%.", "Where the asymmetry is near 1, Vzz's sign and axis say little.", "The remaining notes are on the crystal's structure and ground state.", "The ground state's band edges weren't searched for again with spin–orbit coupling, so its gap with that may be too wide."]}, "run_times": {"this_property": ["r²SCAN+rVV10 single point with electric field gradients (42 atoms, 45 k-points): 73 s on 16 vCPUs (AMD EPYC).", "r²SCAN+rVV10 single point (42 atoms, 45 k-points): 1.7 min on 16 vCPUs (AMD EPYC).", "Together these used 47 vCPU-minutes."]}}